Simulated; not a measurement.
{"formula": "CaBi2TcO6", "space_group": "P2_1/c", "property": "band gap", "method": {"name": "HSE06, without phonons or spin–orbit coupling", "program": "dft", "known_error": "In our one test on a magnet of a 4d or 5d metal HSE06's gap was about 2 eV wider than the measured one, and in 44 magnetic insulators of 3d metals it missed by 0.7 eV on average."}, "notes": ["Excitations within a partly filled d shell can absorb light far below this gap.", "Spin–orbit coupling, which is left out, may change this gap.", "Coordinates of k are in the reciprocal axes of the conventional cell.", "The remaining notes are on the crystal's structure and ground state.", "r²SCAN can choose the wrong magnetic order, or give one to a crystal that really has none."], "structure": {"cell": {"a": 5.561, "b": 6.068, "c": 9.755, "beta": 123.87}, "sites": [["Ca", "2a", 0, 0, 0], ["Bi", "4e", 0.2299, 0.0412, 0.7418], ["Tc", "2d", 0.5, 0, 0.5], ["O", "4e", 0.1403, 0.1616, 0.4538], ["O", "4e", 0.2766, 0.7113, 0.4298], ["O", "4e", 0.4023, 0.0544, 0.2689]], "relaxed_in": "r²SCAN", "starting_structure": "a calculated one from the Alexandria database"}, "values": {"band_gap_eV": 2.75, "gap_type": "indirect", "valence_top_at": "zone-boundary point k = (0, 0.5, 0)", "conduction_bottom_at": "zone-boundary point k = (0.5, 0, 0)", "least_direct_gap_eV": 2.86, "least_direct_gap_at": "zone-boundary point k = (0.5, 0.5, 0)", "band_gap_with_spin_orbit_eV": null}, "ground_state": {"method": "r²SCAN", "program": "dft", "energy_above_hull_meV_per_atom": 49, "band_gap_eV": 1.67, "band_gap_with_spin_orbit_eV": 1.33, "magnetic_order": "antiferromagnetic"}, "notes_on_the_results": {"notes": ["HSE06 with spin–orbit coupling isn't set up here for magnets. The change that the coupling makes in r²SCAN would leave a gap of 2.41 eV, but what it does to this partly filled shell there needn't hold in HSE06."]}, "run_times": {"this_property": ["HSE06 single point with band energies (20 atoms, 36 k-points, bands at 6 k-points, spin-polarised): 83 s on 16 vCPUs (Intel Xeon)."]}}